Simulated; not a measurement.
{"formula": "La2Pd4InAl", "space_group": "P-3m1", "property": "electric field gradients and quadrupole couplings", "method": {"name": "r²SCAN", "program": "our DFT code", "known_error": "In our tests on 74 crystals, 83 quadrupole couplings of various elements lay typically 10% from the measured ones, and within 25% four times in five, though small ones can be far off."}, "notes": ["The gradients are for atoms at rest. Vzz is the tensor's principal value of largest size. A coupling is the size of eQVzz/h, for the isotope's tabulated quadrupole moment Q (Stone, IAEA, INDC(NDS)-0833, 2021). A site's number counts its element's sites in the structure's order.", "Spin–orbit coupling is left out, which can move the gradients at and beside In. In our tests it moved some heavy elements' by next to nothing, and Bi's in Bi₂Se₃ by over half."], "caution": "Some of these results are doubtful; see the notes after them.", "values": {"sites": {"La": {"Vzz_1e21_V_per_m2": -8.81, "asymmetry": 0.0, "isotope": "139La", "quadrupole_coupling_size_MHz": 43.9, "highest_NQR_line_MHz": 9.4}, "Pd1": {"Vzz_1e21_V_per_m2": 8.2, "asymmetry": 0.0, "isotope": "105Pd", "quadrupole_coupling_size_MHz": 131, "highest_NQR_line_MHz": 39.2}, "Pd2": {"Vzz_1e21_V_per_m2": 5.31, "asymmetry": 0.0, "isotope": "105Pd", "quadrupole_coupling_size_MHz": 84.8, "highest_NQR_line_MHz": 25.4}, "In": {"Vzz_1e21_V_per_m2": 17.9, "asymmetry": 0.0, "isotope": "115In", "quadrupole_coupling_size_MHz": 334, "highest_NQR_line_MHz": 55.6}, "Al": {"Vzz_1e21_V_per_m2": 3.57, "asymmetry": 0.0, "Vzz_axis": "along c", "isotope": "27Al", "quadrupole_coupling_size_MHz": 12.6, "highest_NQR_line_MHz": 3.79}}}, "structure": {"cell": {"a": 4.542, "c": 9.626}, "sites": [["La", "2d", "1/3", "2/3", 0.2527], ["Pd", "2d", "1/3", "2/3", 0.5645], ["Pd", "2d", "1/3", "2/3", 0.9235], ["In", "1a", 0, 0, 0], ["Al", "1b", 0, 0, 0.5]], "relaxed_in": "r²SCAN", "starting_structure": "a calculated one from the Open Quantum Materials Database"}, "ground_state": {"method": "r²SCAN", "program": "our DFT code", "energy_above_hull_meV_per_atom": 39, "magnetic_order": "none"}, "notes_on_the_results": {"notes": ["By Löwdin's projections, Al's p orbital along the axis of Vzz holds 0.60 electrons, and the two across it 0.81 each on average. These counts move charge from anions to cations, so they compare only between sites with like neighbours, and to about 0.03 electron. In our tests such counts followed large changes of a gradient, but not always those of about 10%.", "The gradient at Pd1 and Pd2 is what is left of large parts that cancel. In our repeats of gradients over 0.3 × 10²¹ V/m² that passed our other checks, our DFT code's and VASP's sizes differed by over a quarter at 3 of 36 sites of Pd and 12 of 55 of Pt.", "At La, Pd1, Pd2 and In, a coarser mesh of k-points may change the gradient by up to a quarter, or by 0.04 × 10²¹ V/m² where it is small."]}, "run_times": {"this_property": ["Our DFT code, r²SCAN single point with electric field gradients (8 atoms, 2,916 k-points): 16 s on 16 vCPUs (AMD EPYC).", "Our DFT code, r²SCAN single point with electric field gradients (8 atoms, 1,125 k-points): 25 s on 4 vCPUs (AMD EPYC).", "Our DFT code, r²SCAN single point (8 atoms, 576 k-points): 15 s on 4 vCPUs (AMD EPYC).", "Together these used 6.9 vCPU-minutes."]}}